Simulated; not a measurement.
{"formula": "NaCaMoF6", "space_group": "P-31c", "property": "effective masses", "method": {"name": "r²SCAN+U without spin–orbit coupling or phonons, as the bare bands' conductivity masses, averaged over each edge's carriers at 300 K", "program": "The DFT code and BoltzTraP2 26.3.1"}, "notes": ["A carrier's mass is the harmonic mean over directions.", "The distance to the next band is the least at one k-point, among the states within 0.1 eV of the edge.", "The moments are held in their order, which a real crystal may have lost at 300 K. Another order, even of nearly the same energy, can halve or double a heavy mass.", "Values are capped at 50 mₑ. A heavier mass is only rough, and the interpolation's noise can make it far too light.", "These masses can depend strongly on the U, and with the same U two codes differed by a quarter in one of our tests. Real carriers in such a crystal may hop as small polarons, which are left out.", "The remaining notes are on the crystal's structure and ground state.", "The gap in r²SCAN+U may be too narrow, but a U on Mo or W can also open a gap in a crystal that is really a metal.", "r²SCAN+U can choose the wrong magnetic order, or give one to a crystal that really has none."], "caution": "Some of these results are doubtful; see the notes after them.", "values": {"electron_mass_mₑ": 0.81, "electron_masses_by_direction_mₑ": {"in the ab plane": 0.81, "along c": 0.8}, "electron_density_of_states_mass_mₑ": 0.76, "effective_density_of_conduction_states_at_300_K_per_cm3": 1.6e+19, "conduction_bottom_at": "Γ", "distance_to_the_next_conduction_band_of_its_spin_eV": 0.3, "hole_mass_mₑ": "over 50", "hole_masses_by_direction_mₑ": {"in the ab plane": "over 50", "along c": "over 50"}, "hole_density_of_states_mass_mₑ": 40, "effective_density_of_valence_states_at_300_K_per_cm3": 6.5e+21, "valence_top_at": "A", "distance_to_the_next_valence_band_of_its_spin_eV": 0.0}, "structure": {"cell": {"a": 5.796, "c": 8.968}, "sites": [["Na", "2b", 0, 0, 0], ["Ca", "2c", "1/3", "2/3", 0.25], ["Mo", "2d", "2/3", "1/3", 0.25], ["F", "12i", 0.0248, 0.361, 0.632]], "relaxed_in": "r²SCAN+U (U = 2.7 eV on Mo)", "starting_structure": "a calculated one from the Alexandria database"}, "ground_state": {"method": "r²SCAN+U", "program": "dft", "energy_above_hull_meV_per_atom": 49, "magnetic_order": "antiferromagnetic", "kind_of_order_is_decided_in_this_method": false}, "notes_on_the_results": {"notes": ["The valence band comes within 0.02 eV of its top at Γ too.", "Holes, whose edge lies at A: 62 mₑ in the ab plane and 10000 along c, with a harmonic mean of 93. Their band comes within 0.02 eV of that edge at Γ, where the gap counts as direct. Their density-of-states mass, with all bands and valleys, is 40.5 mₑ. Two bands of one spin meet at the edge, to within 5 meV.", "The remaining notes are on the crystal's structure and ground state.", "The magnetic order is undecided, since the lowest states are too close to rank with confidence.", "The gap depends on the order: in r²SCAN+U and on the same k-points, another state, with a net moment of 3.0 μB per formula unit, has a gap that is 0.07 eV narrower."], "on_the_method": {"known_error": "We have no test on magnets or on bands as narrow as its holes', whose masses depend strongly on the functional and the U, and whose real carriers often hop as small polarons."}}, "run_times": {"this_property": ["r²SCAN+U single point with band energies, 6 runs (18 atoms, 245 k-points, spin-polarised): from 24 s (bands at 1 k-point) to 2.7 min (bands at 320 k-points) on 16 vCPUs (Intel Xeon), summing to 6.6 min.", "BoltzTraP2, band interpolation and Boltzmann transport (18 atoms, 14 bands, 76 irreducible k-points): 7 s on 4 vCPUs (AMD EPYC).", "Together these used 1.8 vCPU-hours."]}}